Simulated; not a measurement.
{"formula": "CsMoCl6", "space_group": "R3m", "property": "magnetic ground state among collinear orders", "method": {"name": "r²SCAN+U+rVV10 (U = 2.7 eV on Mo)", "program": "dft", "known_error": "On oxides and halides with a U in our tests, it told rightly whether a magnet has a net moment or is an antiferromagnet in 158 of 184, missed measured ordered moments by 0.3 μB on average, and gave an order to 10 of 11 that really have none. Its competing phases and elements may have used any of our builds. Put on one zero, their energies agreed within 0.13 meV per atom in nine of ten, but about one magnetic run in fifty ended in another state."}, "notes": ["The moments are spins alone, and a site's is that within a sphere whose radius is about 0.4 of its atom's shortest bond. That holds only a third to three quarters of a 4d or 5d ion's spin.", "With a U, an order of the d orbitals can distort a crystal far more than it really does."], "caution": "Some of these results are doubtful; see the notes after them.", "structure": {"cell": {"a": 7.108, "c": 17.384}, "sites": [["Cs", "3a", 0, 0, 0], ["Mo", "3a", 0, 0, 0.249], ["Cl", "9b", 0.156, 0.844, 0.3265], ["Cl", "9b", 0.1769, 0.8231, 0.8389]], "relaxed_in": "r²SCAN+U+rVV10 (U = 2.7 eV on Mo)", "starting_structure": "a calculated one, made by putting other elements into a structure from the Materials Project or the Crystallography Open Database and relaxing it with the learned potential PET-OMat"}, "values": {"magnetic_order": "ferromagnetic", "kind_of_order_is_decided_in_this_method": true, "net_moment_μB_per_formula_unit": 1.0, "magnetisation_T": 0.046, "site_moments_μB": {"Mo": 0.77}, "list_of_orders": [{"order": "parallel spins", "energy_meV_per_magnetic_atom": 0}, {"order": "spins opposed in half of the Mo–Mo pairs at 7.10 Å", "energy_meV_per_magnetic_atom": 1.3}, {"order": "spins opposed in 2/3 of the Mo–Mo pairs at 7.10 Å", "energy_meV_per_magnetic_atom": 2.2}, {"order": "no moments", "energy_meV_per_magnetic_atom": 689}]}, "ground_state": {"method": "r²SCAN+U+rVV10", "program": "dft", "energy_above_hull_meV_per_atom": 38}, "notes_on_the_results": {"notes": ["By their coarse meshes of k-points, the list's energies can be several meV off.", "The crystal's structure is within 0.1 Å of space group F-43m.", "The crystal's relaxation began in space group F-43m with 8 atoms in the primitive cell, and didn't keep that symmetry.", "Another structure of this formula, one built by analogy with a form of CsWCl₆, in space group C2/c, lies 36 meV per atom below the crystal.", "This is the lowest state found from five collinear starts. The list's distances and energies, per Mo, are from rougher runs with fewer k-points, on the structure relaxed from parallel spins. With the full k-points, and relaxed only where that promised a gain, the best other state lies 1.3 meV per Mo higher. In the list, the state at +689 is a metal.", "The electrons with a U may settle in several states, and this is the lowest that a search found in this cell. The orbitals with a U have less symmetry than the starting structure, and the atoms were free to follow. A run that starts from free atoms' orbitals, with high parallel spins, ends instead in a metal. That lies 38 meV per atom above the lowest state that a search of the orbitals finds, with both on a starting guess that a learned potential had relaxed and DFT hadn't.", "The gap in r²SCAN+U+rVV10 may be too narrow, but a U on Mo or W can also open a gap in a crystal that is really a metal."]}}